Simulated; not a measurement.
{"formula": "K2ErBiTe4", "space_group": "P2/m", "property": "orbital make-up of the electronic states", "method": {"name": "r²SCAN+rVV10, with Löwdin's projections of the states", "program": "our DFT code", "known_error": "In our tests on 61 crystals, our DFT code and VASP agreed within 0.05 eV on a centre and 1 point on a share nine times in ten, but another choice of orbitals often changes a share by 10 to 60% of itself, and typically moves a centre by 0.1 eV, or by 0.3 for an early metal's d and 0.7 for a metal's p."}, "notes": ["Our DFT code projects the states on free atoms' orbitals, made orthogonal by Löwdin's method, and our own script averages over energy, so counts and shares are approximate.", "A shell's centre is the mean energy of the middle 80% of its filled states, over all its element's atoms, and its marks are the means around their 10% and 90% points. Its count includes its share of the bonds, so a formally empty shell has one too.", "Energies are from the valence-band top, and states are counted down to −17 eV. A shell may have gaps between its marks, so its centre is a mean and needn't be a level. Weight in a distant band can pull a mark far out, and the centre too.", "The shares of the highest filled and the lowest empty state are means over any states that are degenerate with them. Those within 0.3 eV can differ, since a flatter band nearby can outweigh that state.", "The rest of the states lies in shells that aren't named, such as most elements' outer s, or in no orbital, as between the atoms. Most metals' empty p shells aren't projected on, so their neighbours' counts and shares take in part of that weight.", "The d shell of Er is wide enough to take in part of the neighbours' states, so its weight in the filled states can be too high.", "These states are calculated without spin–orbit coupling, which would split Bi 6p and Te 5p.", "The remaining notes are on the crystal's structure and ground state.", "Er is calculated as trivalent, with its 4f electrons held in the core, so their moment and levels are left out. Its PAW file is pslibrary's, regenerated with an added f projector that was set by agreement with VASP.", "Without spin–orbit coupling, the gap in r²SCAN+rVV10 of a compound of Pb, Bi or Po can be far wider than the real one, as it is in PbTe and Bi₂Te₃.", "With spin–orbit coupling a gap in r²SCAN+rVV10 is usually too narrow, so it needn't be nearer the real one than the gap without.", "The ground state's values with spin–orbit coupling are our DFT code's without it, plus the changes that VASP finds in r²SCAN, since our DFT code can't add it with our PAW files that hold 4f electrons in the core."], "caution": "The crystal's structure or ground state is in some doubt; see the notes after the results.", "structure": {"cell": {"a": 7.802, "b": 4.472, "c": 8.506, "beta": 107.55}, "sites": [["K", "1a", 0, 0, 0], ["K", "1e", 0.5, 0.5, 0], ["Er", "1f", 0, 0.5, 0.5], ["Bi", "1g", 0.5, 0, 0.5], ["Te", "2m", 0.2306, 0, 0.7099], ["Te", "2n", 0.2554, 0.5, 0.2868]], "relaxed_in": "r²SCAN+rVV10", "starting_structure": "a calculated one from the Alexandria database"}, "values": {"filled_shells": {"K 3p": {"electrons_per_atom": 6.0, "centre_eV": -13.6, "lower_mark_eV": -13.7, "upper_mark_eV": -13.5}, "Er 5d": {"electrons_per_atom": 1.8, "centre_eV": null, "lower_mark_eV": null, "upper_mark_eV": -0.7}, "Bi 6s": {"electrons_per_atom": 2.0, "centre_eV": -10.18, "lower_mark_eV": -12.0, "upper_mark_eV": -3.8}, "Bi 6p": {"electrons_per_atom": 2.5, "centre_eV": null, "lower_mark_eV": null, "upper_mark_eV": -1.7}, "Te 5s": {"electrons_per_atom": 1.8, "centre_eV": -9.89, "lower_mark_eV": -10.9, "upper_mark_eV": -8.4}, "Te 5p": {"electrons_per_atom": 4.8, "centre_eV": -1.41, "lower_mark_eV": -3.0, "upper_mark_eV": -0.3}}, "shares_within_0.3_eV_of_the_valence_band_top_percent": {"Te 5p": 88, "Bi 6s": 5, "Er 5d": 3, "Bi 6p": 1, "the rest": 2}, "shares_within_0.3_eV_of_the_conduction_band_bottom_percent": {"Bi 6p": 55, "Te 5p": 19, "Te 5s": 10, "Er 5d": 3, "the rest": 12}, "shares_of_the_highest_filled_state_percent": {"Te 5p": 96, "Bi 6p": 2, "the rest": 2}, "shares_of_the_lowest_empty_state_percent": {"Bi 6p": 58, "Te 5s": 12, "Te 5p": 9, "Er 5d": 3, "the rest": 18}}, "ground_state": {"method": "r²SCAN+rVV10", "program": "our DFT code", "energy_above_hull_meV_per_atom": 4, "magnetic_order_without_4f_moments": "none"}, "notes_on_the_results": {"notes": ["Part of Er 5d lies far down, among the s bands, which pull its lower mark down to −9.1 eV, and can pull its centre too, which comes out at −2.26 eV, so neither is given as a value.", "Part of Bi 6p lies far down, among the s bands, which pull its lower mark down to −8.5 eV, and can pull its centre too, which comes out at −3.21 eV, so neither is given as a value.", "The highest energy at which K 3p holds most of the states is −13.50 eV, and the next band begins 1.35 eV above that.", "The remaining notes are on the crystal's structure and ground state.", "The ground state's band edges weren't searched for again with spin–orbit coupling, so its gap with that may be too wide."]}, "run_times": {"this_property": ["Our DFT code, r²SCAN+rVV10 single point with density of states (8 atoms, 72 k-points, 728-point k-mesh for the density of states): 37 s on 16 vCPUs (Intel Xeon)."]}}